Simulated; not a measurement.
{"title": "H* + H* → H₂(g), at neighbouring atoms of two dimers in one row (Si–H and Si–H) on H-covered Si₀.₅Ge₀.₅(001)-2×1", "sort": "recombinative desorption", "process": "epitaxy on Si₀.₅Ge₀.₅ from the vapour, or its doping, pretreatment or contamination", "equation": "H* + H* → H₂(g)", "surface": "H-covered Si₀.₅Ge₀.₅(001)-2×1: rows of dimers, eight to a cell. Each dangling bond bears H. The site is neighbouring atoms of two dimers in one row (Si and Si), which each bear H. In the equation, * marks a group on the surface.", "series": [{"series": "recombinative desorption, as the crystal changes (reaction: H* + H* → H₂(g); face: (001)-2×1; cover of the other sites: H; site: neighbouring atoms of two dimers in one row)", "what_changes": "the crystal", "here": "Si₀.₅Ge₀.₅, at neighbouring atoms of two dimers in one row (Si–H and Si–H)"}, {"series": "recombinative desorption, as the strain changes (reaction: H* + H* → H₂(g); crystal: Si₀.₅Ge₀.₅; face: (001)-2×1; cover of the other sites: H; at neighbouring atoms of two dimers in one row (Si–H and Si–H))", "what_changes": "the strain", "here": "none"}, {"series": "recombinative desorption, as the site changes (reaction: H* + H* → H₂(g); crystal: Si₀.₅Ge₀.₅; face: (001)-2×1; cover of the other sites: H)", "what_changes": "the site", "here": "at neighbouring atoms of two dimers in one row (Si–H and Si–H)"}, {"series": "recombinative desorption, as the cover of the other sites changes (reaction: H* + H* → H₂(g); crystal: Si₀.₅Ge₀.₅; face: (001)-2×1; at neighbouring atoms of two dimers in one row (Si–H and Si–H))", "what_changes": "the cover of the other sites", "here": "H"}, {"series": "recombinative desorption, as the reaction changes (crystal: Si₀.₅Ge₀.₅; face: (001)-2×1; cover of the other sites: H; site: neighbouring atoms of two dimers in one row)", "what_changes": "the reaction", "here": "H* + H* → H₂(g), at neighbouring atoms of two dimers in one row (Si–H and Si–H)"}], "method": {"slab": "The slab has 7 atomic layers, and was built at the weighted mean of the r²SCAN+rVV10 lattice constants of Si and Ge. Its atoms are in one fixed random arrangement, apart from the site's, and other arrangements would give other values. Its lowest two layers are held, as is the underside's ending of H. The top's reconstruction and cover were chosen, and weren't tested against others. For this record DFT relaxed all but the 64 held atoms of the slab's 160 (Ge₅₆Si₅₆H₄₈), in a periodic cell of 15.69 by 15.69 Å at 90° (2.46 nm²) that is 22.5 Å high.", "dft": "Plane-wave PAW DFT in our DFT code, with a cutoff of 510 eV (around which the plane waves fade out), the single k-point (0.25, 0.25), Gaussian smearing of 0.02 eV and a dipole correction. Each gas is one molecule in a box, at the same cutoff. Structures were converged on r²SCAN+rVV10's own forces, to 0.03 eV/Å unless a doubt says otherwise, by our optimiser, in which a learned potential only chooses the next point. Each energy is then a single point with a search for lower electronic states, magnetic ones included. The values in HSE06-D3(BJ), rev-vdW-DF2, RPBE and ωB97M-V are such single points on r²SCAN+rVV10's structures, and not those methods' own minima or saddles. RPBE has no dispersion term, so can put a state that dispersion binds, as it does a large adsorbed molecule, far too high.", "search": "Paths were searched with the potential PET-MAD (PET-MAD-S 1.6, learned from r²SCAN without spin), with D3(BJ) added. From 1 choice of reacting atoms it relaxed 95 poses with the bonds half made, tried to climb from 1 of them to saddles, and drove the bonds from 10 other starts, and found 11 paths, repeats included. One of the lowest paths was then tried in DFT. Each saddle has a negative curvature in DFT, and was followed down on both sides. A lower path, or another reaction altogether, may exist.", "zero_point_terms": "They are harmonic, from the vibrations of 11 atoms at and around the reacting bonds, with all the others held. Each is for r²SCAN+rVV10's own states, and needn't suit a method whose value is between others."}, "known_errors": ["This sort of step missed our check against measurements. Against 6 measured barriers to the desorption of H₂ from Si, Ge and diamond, and of HCl and HBr from Ge, with zero-point terms added and the lowest of our mechanisms for each, r²SCAN+rVV10 was off by 0.33 eV on average (15% of their mean size), and too high in 4. On the same structures the error was 0.34 eV (15%) in HSE06-D3(BJ), 0.43 eV (19%) in rev-vdW-DF2, 0.49 eV (21%) in RPBE. Of 8 differences over 0.3 eV between those cases, r²SCAN+rVV10 had the right sign in 8, and was off by 0.63 eV (39%) on average. Most of the references rest on desorption peaks with an assumed prefactor, and are uncertain by about 15%. The largest misses, on diamond, are each for one mechanism. ", "In 94 random steps of this kind, a second search with two to four times the tries found a path more than 0.1 eV lower, or one with no barrier, in 6, where barriers averaged 1.0 eV. Six slower ones hadn't ended, and neither search can find a mechanism that wasn't among its routes.", "On our structures, mostly of non-metals, VASP's single points repeated 133 of r²SCAN+rVV10's barriers to 0.008 eV on average (1% of their mean size), and 159 reaction energies to 0.012 eV (1%). A finer k-mesh moved such values by under 0.01 eV on average (under 1%), and by 0.17 eV at most.", "Energies are electronic ones, extrapolated to no smearing, with no zero-point, thermal or entropy terms and no spin–orbit coupling. They hold for this slab and coverage, and the slab's size wasn't varied for this case."], "reacting_bonds": {"site_and_mechanism": "the two groups join and leave", "bonds_to_form": ["H159–H160"], "bonds_to_break": ["Si11–H159", "Si15–H160"]}, "outcome": "One saddle was found on the path.", "values": [{"quantity": "barrier", "definition": "The energy of the saddle less that of the surface before the step.", "eV": {"r²SCAN+rVV10": 2.36, "HSE06-D3(BJ)": 2.34, "rev-vdW-DF2": 2.1, "RPBE": 2.15, "ωB97M-V": 2.86}, "agreement": "The slab's 4 methods with dispersion span 0.76 eV, or 32% of r²SCAN+rVV10's value.", "zero_point_term_to_add_eV": {"r²SCAN+rVV10": -0.1}}, {"quantity": "reverse barrier", "definition": "The energy of the saddle less that of the path's end.", "eV": {"r²SCAN+rVV10": 0.06, "HSE06-D3(BJ)": 0.05, "rev-vdW-DF2": -0.1, "RPBE": 0.01, "ωB97M-V": 0.17}, "agreement": "The slab's 4 methods with dispersion disagree on the sign, and span 0.27 eV.", "zero_point_term_to_add_eV": {"r²SCAN+rVV10": 0.03}}, {"quantity": "largest rise", "definition": "Each method's own largest rise from one state to a later one, between the reactants and the products, among the states that it calculated. In r²SCAN+rVV10 it's from the surface before the step to the saddle.", "eV": {"r²SCAN+rVV10": 2.36, "HSE06-D3(BJ)": 2.36, "rev-vdW-DF2": 2.26, "RPBE": 2.15, "ωB97M-V": 2.86}, "agreement": "The slab's 4 methods with dispersion span 0.60 eV, or 25% of r²SCAN+rVV10's value.", "zero_point_term_to_add_eV": {"r²SCAN+rVV10": -0.1}}, {"quantity": "reaction energy", "definition": "The energy of the products apart less that of the surface before the step. It's negative where the step releases energy. The surface after is the lowest of 3 relaxed forms.", "eV": {"r²SCAN+rVV10": 2.34, "HSE06-D3(BJ)": 2.36, "rev-vdW-DF2": 2.26, "RPBE": 2.11, "ωB97M-V": 2.75}, "agreement": "The slab's 4 methods with dispersion agree on the sign, and span 0.49 eV, or 21% of r²SCAN+rVV10's value. RPBE, without dispersion, has the same sign as r²SCAN+rVV10.", "zero_point_term_to_add_eV": {"r²SCAN+rVV10": -0.16}}, {"quantity": "reaction energy before anything leaves", "definition": "The energy of the path's end less that of the surface before the step.", "eV": {"r²SCAN+rVV10": 2.3, "HSE06-D3(BJ)": 2.29, "rev-vdW-DF2": 2.21, "RPBE": 2.14, "ωB97M-V": 2.69}, "agreement": "The slab's 4 methods with dispersion agree on the sign, and span 0.48 eV, or 21% of r²SCAN+rVV10's value. RPBE, without dispersion, has the same sign as r²SCAN+rVV10.", "zero_point_term_to_add_eV": {"r²SCAN+rVV10": -0.13}}, {"quantity": "desorption energy of what leaves", "definition": "The energy of the products apart less that of the path's end. It includes the surface's relaxation afterwards, and no barrier to it was searched for.", "eV": {"r²SCAN+rVV10": 0.04, "HSE06-D3(BJ)": 0.07, "rev-vdW-DF2": 0.05, "RPBE": -0.03, "ωB97M-V": 0.06}, "agreement": "The slab's 4 methods with dispersion agree on the sign, and span 0.03 eV.", "zero_point_term_to_add_eV": {"r²SCAN+rVV10": -0.03}}], "rate_constants": {"about": "log₁₀ of rates in s⁻¹ over one saddle at one site, by harmonic transition-state theory. Each takes its method's energies, and r²SCAN+rVV10's quantum vibrations of the atoms that the zero-point terms cover, with those under 50 cm⁻¹ raised to that. The spread is that of the methods with dispersion. It isn't the whole error, since tunnelling, other paths, anharmonic motion and the other atoms' entropy are left out. None is given where a barrier is too low for the theory, or from a molecule that the method binds by under 3kT. They haven't been checked against measurements, and aren't rates of growth or etching.", "tables": [{"of": "From the surface before the step over the saddle.", "rates": [{"celsius": 400, "log10_per_second": {"r²SCAN+rVV10": -3.2, "HSE06-D3(BJ)": -3.1, "rev-vdW-DF2": -1.3, "RPBE": -1.7, "ωB97M-V": -6.9}, "spread_in_decades": 5.6}, {"celsius": 600, "log10_per_second": {"r²SCAN+rVV10": 0.8, "HSE06-D3(BJ)": 0.9, "rev-vdW-DF2": 2.3, "RPBE": 2.0, "ωB97M-V": -2.1}, "spread_in_decades": 4.4}, {"celsius": 800, "log10_per_second": {"r²SCAN+rVV10": 3.3, "HSE06-D3(BJ)": 3.4, "rev-vdW-DF2": 4.5, "RPBE": 4.3, "ωB97M-V": 1.0}, "spread_in_decades": 3.5}, {"celsius": 1000, "log10_per_second": {"r²SCAN+rVV10": 5.1, "HSE06-D3(BJ)": 5.2, "rev-vdW-DF2": 6.1, "RPBE": 5.9, "ωB97M-V": 3.1}, "spread_in_decades": 3.0}]}]}, "states": {"about": "All of these are r²SCAN+rVV10's, unless a key names another method. An atom's number is its place in the cell, and a bonded neighbour is any atom within about 1.3 times the sum of the covalent radii, which at a saddle can be a mere contact. Energies count from the surface before the step, with any arriving gas far away. An imaginary wavenumber is from DFT's curvature along a direction that the optimiser's model gave, so its size is a lower limit. Stiff vibrations are the harmonic ones above 1300 cm⁻¹, of the atoms around the reacting bonds alone. Bader's charges are left out where their basins were doubtful, and on a slab with covalent bonds between like atoms, where their signs can mislead. Löwdin's are on another scale, and are too positive by the electrons that their orbitals miss, as their mean shows. Atoms' moments are Hirshfeld's. A slab's gap and edges are those of the whole thin slab at its k-points, surface states and underside included, so they aren't the material's own. Those points omit Γ, so they can overstate even the slab's gap, and serve only to compare states. Where a molecule has no bound empty level, its LUMO is a state of its box. The dipole is the whole cell's, and is positive where its positive end is on top.", "in_order": [{"state": "the surface before the step", "is": "a minimum", "energy_eV": 0.0, "lengths_Å": {"H159–H160": 3.81, "Si11–H159": 1.49, "Si15–H160": 1.49}, "stiff_vibrations_per_cm": [2055, 2060, 2158, 2160], "bonded_neighbours_Å": {"Si11": "H159 1.49, Si27 2.36, Ge23 2.40, Ge12 2.44", "Si15": "H160 1.49, Si31 2.36, Si27 2.36, Ge16 2.44", "H159": "Si11 1.49", "H160": "Si15 1.49"}, "loewdin_charges_e": {"Si11": 0.19, "Si15": 0.17, "H159": -0.04, "H160": -0.04, "mean of all atoms": 0.03}, "gap_eV": {"r²SCAN+rVV10": 1.91, "HSE06-D3(BJ)": 2.32}, "band_edges_from_the_vacuum_eV": {"r²SCAN+rVV10": {"highest_filled": -5.2, "lowest_empty": -3.29}, "HSE06-D3(BJ)": {"highest_filled": -5.4, "lowest_empty": -3.08}}, "dipole_e_Å": 0.21}, {"state": "the path's start", "is": "a minimum", "energy_eV": 0.0, "lengths_Å": {"H159–H160": 3.81, "Si11–H159": 1.49, "Si15–H160": 1.49}}, {"state": "the saddle", "is": "a saddle", "energy_eV": 2.36, "lengths_Å": {"H159–H160": 0.8, "Si11–H159": 2.29, "Si15–H160": 2.32}, "angles_deg": {"Si11–H159–H160": 130, "Si15–H160–H159": 130}, "imaginary_wavenumber_per_cm": 302, "stiff_vibrations_per_cm": [2054, 2058, 3271], "bonded_neighbours_Å": {"Si11": "Si27 2.34, Ge23 2.41, Ge12 2.45", "Si15": "Si27 2.34, Si31 2.36, Ge16 2.44", "H159": "H160 0.80", "H160": "H159 0.80"}, "loewdin_charges_e": {"Si11": 0.07, "Si15": 0.03, "H159": 0.02, "H160": 0.02, "mean of all atoms": 0.03}, "moments_muB": {"cell": 0.0, "Si15": -0.35, "Si11": 0.35}, "gap_eV": {"r²SCAN+rVV10": 1.23, "HSE06-D3(BJ)": 1.55}, "dipole_e_Å": 0.17}, {"state": "the path's end", "is": "a minimum", "energy_eV": 2.3, "lengths_Å": {"H159–H160": 0.74, "Si11–H159": 3.28, "Si15–H160": 3.3}, "stiff_vibrations_per_cm": [2055, 2059, 4377], "bonded_neighbours_Å": {"Si11": "Si27 2.35, Ge23 2.39, Ge12 2.44", "Si15": "Si31 2.34, Si27 2.35, Ge16 2.44", "H159": "H160 0.74", "H160": "H159 0.74"}, "loewdin_charges_e": {"Si11": 0.06, "Si15": 0.04, "H159": 0.03, "H160": 0.03, "mean of all atoms": 0.03}, "moments_muB": {"cell": 0.0, "Si15": -0.57, "Si11": 0.57}, "gap_eV": {"r²SCAN+rVV10": 1.22, "HSE06-D3(BJ)": 1.52}, "dipole_e_Å": 0.19}, {"state": "the surface after the step", "is": "a minimum", "stiff_vibrations_per_cm": [2055, 2060], "bonded_neighbours_Å": {"Si11": "Si27 2.35, Ge23 2.39, Ge12 2.44", "Si15": "Si31 2.35, Si27 2.35, Ge16 2.44"}, "loewdin_charges_e": {"Si11": 0.07, "Si15": 0.04, "mean of all atoms": 0.03}, "moments_muB": {"cell": 0.0, "Si15": -0.59, "Si11": 0.59}, "gap_eV": {"r²SCAN+rVV10": 1.22, "HSE06-D3(BJ)": 1.52}, "band_edges_from_the_vacuum_eV": {"r²SCAN+rVV10": {"highest_filled": -5.07, "lowest_empty": -3.85}, "HSE06-D3(BJ)": {"highest_filled": -5.23, "lowest_empty": -3.71}}, "dipole_e_Å": 0.18}, {"state": "the leaving gas", "is": "a molecule of H₂", "lengths_Å": {"H159–H160": 0.74}, "stiff_vibrations_per_cm": [4431], "bonded_neighbours_Å": {"H159": "H160 0.74", "H160": "H159 0.74"}, "loewdin_charges_e": {"H159": 0.04, "H160": 0.04, "mean of all atoms": 0.04}, "homo_lumo_gap_eV": {"r²SCAN+rVV10": 10.91, "HSE06-D3(BJ)": 11.49}}]}, "structures": {"about": "Positions in Å of the reacting groups and the atoms that hold them, with the vacuum along +z. The slab is periodic in its plane, so two bonded atoms may be printed a cell apart. The minima and saddles are r²SCAN+rVV10's.", "the path's start": "Si11 8.60 7.92 15.18; Ge12 11.04 7.88 15.21; Si15 8.61 11.77 15.13; Ge16 11.05 11.78 15.15; Ge23 7.97 5.91 14.01; Si27 8.02 9.83 13.92; Si31 8.01 13.70 13.91; H159 8.07 7.97 16.57; H160 8.07 11.78 16.52", "the saddle": "Si11 8.60 7.95 15.15; Ge12 11.05 7.88 15.20; Si15 8.61 11.73 15.09; Ge16 11.05 11.78 15.14; Ge23 7.96 5.92 14.04; Si27 8.00 9.82 13.88; Si31 8.01 13.69 13.93; H159 8.34 9.46 16.86; H160 8.34 10.25 16.85", "the path's end": "Si11 8.61 7.90 15.15; Ge12 11.05 7.87 15.21; Si15 8.62 11.78 15.09; Ge16 11.05 11.79 15.14; Ge23 7.97 5.90 14.00; Si27 7.99 9.82 13.95; Si31 8.01 13.71 13.90; H159 9.23 9.51 17.94; H160 9.25 10.26 17.94"}, "run_times": ["relaxations with the learned potential PET-MAD and D3(BJ) (160 atoms): 27 s on 8 vCPUs (AMD EPYC).", "search for the step's paths with the learned potential PET-MAD and D3(BJ) (160 atoms): 869 s on 16 vCPUs (Intel Xeon).", "r²SCAN+rVV10 relaxation in our DFT code, with the learned potential PET-MAD choosing the steps, 4 runs (158 to 160 atoms): 90 to 355 s each on 16 vCPUs (AMD EPYC, Intel Xeon).", "r²SCAN+rVV10 single point in our DFT code, with a search for lower electronic states, 8 runs (158 to 160 atoms): 198 to 803 s each on 16 vCPUs (AMD EPYC).", "r²SCAN+rVV10 search for saddles and their ends in our DFT code, with the learned potential PET-MAD choosing the steps (160 atoms): 2,132 s on 16 vCPUs (AMD EPYC).", "r²SCAN+rVV10 relaxation of a molecule in our DFT code, with the learned potential PET-MAD choosing the steps (2 atoms): 19 s on 8 vCPUs (Intel Xeon).", "r²SCAN+rVV10 single point of a molecule in our DFT code, with a search for lower electronic states (2 atoms): 22 s on 8 vCPUs (Intel Xeon).", "rev-vdW-DF2 single point of a molecule in our DFT code, with a search for lower electronic states (2 atoms): 28 s on 8 vCPUs (Intel Xeon).", "RPBE single point of a molecule in our DFT code, with a search for lower electronic states (2 atoms): 16 s on 8 vCPUs (Intel Xeon).", "HSE06-D3(BJ) single point of a molecule in our DFT code, with a search for lower electronic states (2 atoms): 33 s on 8 vCPUs (Intel Xeon).", "ωB97M-V single point of a molecule in our DFT code, with a search for lower electronic states (2 atoms): 95 s on 8 vCPUs (Intel Xeon).", "rev-vdW-DF2 single point in our DFT code, with a search for lower electronic states (160 atoms): 141 s on 16 vCPUs (AMD EPYC).", "RPBE single point in our DFT code, with a search for lower electronic states (160 atoms): 96 s on 16 vCPUs (AMD EPYC).", "HSE06-D3(BJ) single point in our DFT code, with a search for lower electronic states (160 atoms): 26 s on one H200.", "ωB97M-V single point in our DFT code, with a search for lower electronic states (160 atoms): 74 s on one H200.", "rev-vdW-DF2 single points on 3 structures in our DFT code, with a search for lower electronic states (160 atoms): 761 s on 16 vCPUs (AMD EPYC).", "RPBE single points on 3 structures in our DFT code, with a search for lower electronic states (160 atoms): 691 s on 16 vCPUs (AMD EPYC).", "HSE06-D3(BJ) single points on 3 structures in our DFT code, with a search for lower electronic states (160 atoms): 98 s on one H200.", "ωB97M-V single points on 3 structures in our DFT code, with a search for lower electronic states (160 atoms): 346 s on one H200.", "r²SCAN+rVV10 force constants by finite differences in our DFT code, 4 runs (158 to 160 atoms): 1,366 to 5,423 s each on 16 vCPUs (AMD EPYC).", "r²SCAN+rVV10 force constants by finite differences in our DFT code (2 atoms): 84 s on 8 vCPUs (Intel Xeon)."]}